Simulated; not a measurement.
{"formula": "C12H8Eu2N4O14", "space_group": "C2/c", "property": "refractive index and optical absorption", "method": {"name": "r²SCAN+rVV10 by independent particles, moved to HSE06's gap, without excitons, local fields, phonons or spin–orbit coupling", "program": "dft", "known_error": "We have no test on magnets, and in our tests on 54 other crystals with direct gaps over 1.2 eV, it missed the refractive index measured below the gap by 3% on average."}, "notes": ["Spin–orbit coupling, which is left out, splits a partly filled f shell, and may change the gap and this spectrum markedly.", "The onsets share the error of HSE06's gap. We have no test on trivalent europium, whose empty 4f level may set the gap, and in our tests on three chalcogenides of divalent europium, whose gaps start from 4f levels, HSE06 was 1 to 1.5 eV narrower than the measured gap.", "Coordinates of k are in the reciprocal axes of the conventional cell.", "The remaining notes are on the crystal's structure and ground state.", "r²SCAN puts Eu's filled 4f levels too high, which narrows the gap of a compound of divalent Eu or closes it, and its volume can be 5% too small. It also binds trivalent Eu too weakly, by about 0.6 eV for each Eu atom beyond its usual error, in our test against measurement.", "Beside the open 4f shell of trivalent Ce, Eu or Yb, the gap in r²SCAN+rVV10 usually opens at the 4f levels, and was 4 to 8 times too narrow in our tests on five oxides.", "r²SCAN+rVV10 can choose the wrong magnetic order, or give one to a crystal that really has none."], "caution": "Some of these results are doubtful; see the notes after them.", "structure": {"cell": {"a": 21.088, "b": 6.735, "c": 12.999, "beta": 104.47}, "sites": [["Eu", "8f", 0.1491, 0.0638, 0.1198], ["C", "8f", 0.0037, 0.0675, 0.9536], ["C", "8f", 0.0877, 0.4691, 0.2602], ["C", "8f", 0.1302, 0.3886, 0.4273], ["C", "8f", 0.1372, 0.2336, 0.3608], ["C", "8f", 0.1546, 0.4273, 0.5424], ["C", "8f", 0.171, 0.0409, 0.3815], ["O", "8f", 0.0465, 0.101, 0.6187], ["O", "8f", 0.0604, 0.1327, 0.9599], ["O", "8f", 0.1581, 0.3943, 0.0708], ["O", "8f", 0.1711, 0.2845, 0.6063], ["O", "8f", 0.1751, 0.0554, 0.7993], ["O", "8f", 0.1942, 0.0219, 0.9736], ["O", "8f", 0.2366, 0.3972, 0.8092], ["N", "8f", 0.0985, 0.4653, 0.8607], ["N", "8f", 0.1107, 0.2869, 0.2571], ["H", "8f", 0.0643, 0.4403, 0.6929], ["H", "8f", 0.0849, 0.3305, 0.8859], ["H", "8f", 0.2181, 0.3978, 0.7322], ["H", "8f", 0.2167, 0.2753, 0.8292]], "relaxed_in": "r²SCAN+rVV10", "starting_structure": "a measured one from the Crystallography Open Database"}, "values": {"refractive_index_at_long_wavelengths": 1.71, "electronic_permittivity": 2.91, "refractive_index_at_589_nm": 1.77, "refractive_index_at_589_nm_by_polarisation": {"along a": 1.64, "along b": 1.78, "perpendicular to the ab plane": 1.88}, "birefringence_at_long_wavelengths": 0.209, "birefringence_at_589_nm": 0.243, "abbe_number": null, "onset_of_direct_absorption_at_1_per_μm_eV": 2.7, "onset_above_band_gap_eV": 0.1, "onset_of_direct_absorption_at_10_per_μm_eV": 2.8, "direct_absorption_at_589_nm_per_μm": 0, "efficiency_of_an_ideal_solar_cell_0.5_μm_thick_by_direct_absorption_percent": 8.6}, "ground_state": {"method": "r²SCAN+rVV10", "program": "dft", "energy_above_hull_meV_per_atom": 109, "magnetic_order": "ferromagnetic", "kind_of_order_is_decided_in_this_method": false}, "notes_on_the_results": {"notes": ["Every transition is moved up by 2.11 eV, which makes the least direct gap 2.63 eV, as in HSE06. The band gap in HSE06 is 2.61 eV, and without phonons nothing is absorbed between the two.", "The transition across r²SCAN+rVV10's least direct gap, at the zone-boundary point k = (1, 0, 0), is forbidden or nearly so: its Kane energy 2|p|²/m is under 0.01 eV. No transition at that point up to 3.0 eV higher has a mean Kane energy of 1 eV.", "The polarisations' onsets lie close together: their spread, from where one reaches 1 per μm to where all do, is 0.02 eV.", "Up to 10 eV, the mean ε₂, smoothed by 0.1 eV, has peaks of 1.1 at 2.9 eV, 2.5 at 6.2 eV, 3.1 at 7.5 eV and 1.3 at 8.9 eV.", "The mean index rises by 0.1071 from 656 to 486 nm, for an Abbe number of 7.2, which doesn't count, since the crystal absorbs at or near those wavelengths.", "Sunlight (AM1.5G) offers 5.0 mA/cm² above the band gap of 2.61 eV, of which a film 500 nm thick on a mirror, with no reflection at its front, absorbs 4.1. With only the radiative loss of a perfect absorber with that gap, a film's efficiency would be 8.6%. That is as uncertain as the absorption near the edge.", "The shift exceeds the gap that it corrects, so the strength of the absorption near the edge is uncertain. Where that absorption is strong, the index is uncertain too, even at long wavelengths. In a magnet one shift for all transitions is crude, and those within an ion's own shell, which colour many such crystals, are missing. Local fields would lower the index and the absorption most for light polarised perpendicular to its layers. In our tests on four layered semiconductors, that index less the one within the layers was 0.2 to 0.6 too high, so a large birefringence may be half the real one, and a small one many times too small or of the wrong sign. r²SCAN+rVV10 misplaces the f levels of Eu, so the transitions from or to them are unreliable.", "The remaining notes are on the crystal's structure and ground state.", "Its Eu has a moment of about 6 μB, which marks it as trivalent, or nearly so. The real trivalent ion has no moment in its ground state, since its orbital moment, which is left out here, cancels its spin. r²SCAN+rVV10 also puts its one empty majority-spin 4f level at or just above the Fermi level, which closes any real gap or makes it far too narrow.", "The magnetic order is undecided, since the lowest states are too close to rank with confidence."]}, "run_times": {"this_property": ["HSE06 single point with band energies (80 atoms, 9 k-points, bands at 5 k-points, spin-polarised): 67 s on 32 vCPUs (AMD EPYC).", "r²SCAN+rVV10 single point with independent-particle optics (80 atoms, 60 k-points, 460 bands, k·p interpolation between the k-points, spin-polarised): 4.3 min on 16 vCPUs (AMD EPYC).", "r²SCAN+rVV10 single point with independent-particle optics (80 atoms, 60 k-points, 1 k-point for the optics, 145 empty bands, spin-polarised): 7.8 min on 16 vCPUs (AMD EPYC).", "Together these used 3.8 vCPU-hours."]}}